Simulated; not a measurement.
{"material": "amorphous Si₉₄Al₆ oxynitride with 8% N", "family": "silicate, aluminate and oxynitride glasses", "design": {"Al": 6, "Mg": 0, "Sr": 0, "La": 0, "Y": 0, "Sc": 0, "Ta": 0, "Ti": 0, "nitrogen": 8}, "nominal_atomic_percent": {"Si": 32.48, "Al": 2.07, "O": 60.21, "N": 5.24}, "method": "A learned potential (a NEP fitted to r²SCAN) cooled 16 melts of about 401 atoms from 4164 K at 7 K/ps in LAMMPS. Anions were kept from pairing in the melts, and any percentage of N in the name is of the anions. The densities and neighbours are the potential's, at 300 K, over the 16 that stayed amorphous. The mean coordination counts the anions around a cation, which lie within 2.4 Å of Al and 2.1 Å of Si, or 0.1 Å more for nitrogen. The neighbours are counted in the same way. The rest are means over small cells, which the potential quenched faster. r²SCAN in the DFT code relaxed the atoms without spin, in a cell whose volume the potential had set, and HSE06 was run on the result. A gap lies between a cell's highest filled and lowest empty levels at Γ, so tail and defect states count. The formation energy is from the elements' crystals and O₂ and N₂ molecules, with no correction. The quench is many orders of magnitude faster than any real melt's, and the glass has no hydrogen or pores, so a deposited film may be denser or lighter. This composition may crystallise, unmix or lose nitrogen when it is really melted.", "check_against_measurements": {"summary": "This method's density was compared with 56 measurements on bulk silicate, aluminate and oxynitride glasses, of which 23 were new after the potential's last refit. It was 4% low on average and 11% low at worst, in the only glass with Ta, and a change between two glasses was off by 3.7% (root mean square). Only one glass had Ti, and every one with nitrogen also had Mg, Sr, Sc, Y or La. The number density is the same quantity over the known mean mass, so it has the same errors. No deposited film was compared, and nor was any gap, formation energy or coordination number.", "properties": {"density": {"bar": "met", "least_change_taken_as_resolved": "8%"}, "number density": {"bar": "met", "least_change_taken_as_resolved": "8%"}}}, "density_g_per_cm3": {"mean": 2.287, "standard_error": 0.014}, "atoms_per_nm3": {"mean": 68.684, "standard_error": 0.418}, "mean_coordination": {"mean": 3.992, "standard_error": 0.003}, "formation_energy_ev_per_atom": {"mean": -2.72, "standard_error": 0.012}, "r2scan_gap_ev": {"mean": 3.893, "standard_error": 0.215}, "hse06_gap_ev": {"mean": 4.862, "standard_error": 0.212}, "each_glass_density_g_per_cm3": [2.318, 2.293, 2.265, 2.23, 2.33, 2.332, 2.24, 2.237, 2.412, 2.267, 2.22, 2.353, 2.256, 2.218, 2.274, 2.34], "neighbours": {"Al": {"O": {"number": 3.47, "distance_angstrom": 1.782}, "N": {"number": 0.47, "distance_angstrom": 1.879}}, "Si": {"O": {"number": 3.547, "distance_angstrom": 1.628}, "N": {"number": 0.448, "distance_angstrom": 1.731}}}, "small_cells": {"asked": 6, "relaxed": 6, "with_hse06": 6, "whose_relaxation_ended_early": 0, "with_crystalline_order": 0}, "run_times": ["a learned potential's quench at 7 K/ps in LAMMPS, 4 melts to a run, 4 runs (399 to 402 atoms): 3,633 to 4,667 s each on 4 vCPUs (AMD EPYC).", "a learned potential's quench of 6 small cells in LAMMPS (81 atoms): 297 s on 4 vCPUs (AMD EPYC).", "r²SCAN relaxation, 6 runs (81 atoms): 27 to 55 s each on 16 vCPUs (Intel Xeon).", "r²SCAN single point, 6 runs (81 atoms): 9 to 14 s each on 16 vCPUs (Intel Xeon).", "HSE06 single point, 6 runs (81 atoms): 18 to 41 s each on 16 vCPUs (Intel Xeon)."]}